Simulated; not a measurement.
{"formula": "Y6BSe5", "space_group": "C2/m", "property": "electric field gradients and quadrupole couplings", "method": {"name": "r²SCAN", "program": "dft", "known_error": "In our tests on 74 crystals, 83 quadrupole couplings of various elements lay typically 10% from the measured ones, and within 25% four times in five, though small ones can be far off."}, "notes": ["The gradients are for atoms at rest. Vzz is the tensor's principal value of largest size. A coupling is the size of eQVzz/h, for the isotope's tabulated quadrupole moment Q (Stone, IAEA, INDC(NDS)-0833, 2021). A site's number counts its element's sites in the structure's order."], "caution": "Some of these results are doubtful; see the notes after them.", "structure": {"cell": {"a": 7.029, "b": 12.119, "c": 7.002, "beta": 109.48}, "sites": [["Y", "4i", 0.2236, 0, 0.7685], ["Y", "8j", 0.2268, 0.1513, 0.2287], ["B", "2a", 0, 0, 0], ["Se", "2d", 0, 0.5, 0.5], ["Se", "4g", 0, 0.3344, 0], ["Se", "4h", 0, 0.1742, 0.5]], "relaxed_in": "r²SCAN", "starting_structure": "a calculated one from the Alexandria database"}, "values": {"sites": {"Y1": {"Vzz_1e21_V_per_m2": -4.78, "asymmetry": 0.04}, "Y2": {"Vzz_1e21_V_per_m2": -5.13, "asymmetry": 0.05}, "B": {"Vzz_1e21_V_per_m2": -0.03}, "Se1": {"Vzz_1e21_V_per_m2": 5.54, "asymmetry": 0.41}, "Se2": {"Vzz_1e21_V_per_m2": -1.04, "asymmetry": 0.38}, "Se3": {"Vzz_1e21_V_per_m2": -2.86, "asymmetry": 0.19}}}, "ground_state": {"method": "r²SCAN", "program": "dft", "energy_above_hull_meV_per_atom": 0, "magnetic_order": "none"}, "notes_on_the_results": {"notes": ["At B, a coarser mesh of k-points changes the gradient by 22%.", "By Löwdin's projections, B's p orbital along the axis of Vzz holds 0.95 electrons, and the two across it 0.95 each on average. These counts move charge from anions to cations, so they compare only between sites with like neighbours, and to about 0.03 electron. In our tests an imbalance of under 0.2 electron followed the gradient poorly.", "At Y1, Y2, Se1, Se2 and Se3, a coarser mesh of k-points may change the gradient by up to a quarter, or by 0.04 × 10²¹ V/m² where it is small.", "At B the asymmetry comes out as 0.78, with Vzz at 48° to its shortest bond (to Y), and 11B's coupling and highest NQR line as 0.026 and 0.014 MHz. Only Vzz is given as a value, and it shows only that the gradient is near zero, since in a metal so small a one may be mostly the k-mesh's noise."]}, "run_times": {"this_property": ["r²SCAN single point with electric field gradients, 2 runs (12 atoms): 15 s (288 k-points) and 27 s (9×9×9 k-mesh) on 16 vCPUs (AMD EPYC).", "r²SCAN single point (12 atoms, 288 k-points): 18 s on 16 vCPUs (AMD EPYC).", "Together these used 16 vCPU-minutes."]}}